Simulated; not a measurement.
{"material": "amorphous Al₇₇La₁₈Si₅ oxide", "nominal_atomic_percent": {"Al": 30.5, "La": 7.13, "O": 60.4, "Si": 1.98}, "how_its_cells_were_made": "The learned potential PET-MAD-S 1.6 cooled 6 melts of about 101 atoms (starting temperature 3200 to 3800 K) at 71 to 84 K/ps, with its pressure corrected to DFT's, to 45% of their starting temperature, and then to 300 K in a few ps. VASP, in r²SCAN+rVV10 without spin, then relaxed each glass's atoms and volume at 0 K. Springs kept the hot anions from pairing. So fast a quench leaves more disorder than a real glass has, and the composition may really crystallise or unmix.", "cells": 6, "density": {"method": "The volume that VASP's r²SCAN+rVV10 gave after the learned potential's quench.", "known_error": "It was 4% from the measured density (root mean square) in 45 oxide glasses and dense films.", "g_per_cm3": 3.79}, "thermal_conductivity": {"method": "Calculated by the harmonic theory of Allen and Feldman, in r²SCAN+rVV10 without spin, by our plane-wave PAW DFT code. That relaxed each cell's atoms again at its volume, to 0.003 eV/Å, and found its force constants by perturbation theory, at 500 eV and Γ. They were interpolated to 4×4×4 wavevectors, with the long-ranged forces of the Born charges. A mode's diffusivity sums its couplings to the others by the heat flux, and we gave that sum's delta function a Gaussian's standard deviation of 1.3 to 1.4 meV, which is four spacings of the lower half of the modes. The modes have Bose–Einstein statistics, and the structure is frozen at every temperature. Anharmonicity, the long free paths of sound waves, any electrons' heat and a film's interfaces are left out.", "known_error": "It usually reads low, and it failed its check on films. For about 55 bulk oxide glasses at room temperature, it gave a median 0.8 of the measured value, and 0.65 to 1.1 for eight in ten. About a quarter of those were measured as diffusivities, which we multiplied by our own heat capacities. For 19 oxide and nitride films the median was 0.8 too, but that range was 0.5 to 1.6, and it predicted the changes between one laboratory's films no better than assuming none. In–Zn and In–Ga–Zn oxides read 0.45 to 0.75, and no oxide of Hf or Zr could be checked. Other temperatures are nearly unchecked, and the cold values can be much lower still, as Si₃N₄'s was at 100 K.", "numerical_tests": "In tests on three to fourteen oxide cells each, other k-points, a higher cutoff or HSE06 moved the value at 300 K by under 2%. Twice the atoms moved Al₂O₃'s by 2%, and SiO₂'s by −1 ± 8%. VASP's force constants, with our own sum, agreed within 3% in two cells.", "at_300_k_w_per_m_k": 1.03, "its_standard_error_over_the_cells": 0.02, "by_cell_at_300_k_w_per_m_k": {"1": 1.09, "2": 1.03, "3": 1.01, "4": 0.95, "5": 1.04, "6": 1.06}, "thermal_diffusivity_at_300_k_mm2_per_s": 0.458, "by_temperature_w_per_m_k": {"100 K": 0.429, "150 K": 0.648, "200 K": 0.815, "250 K": 0.938, "300 K": 1.03, "400 K": 1.15, "500 K": 1.21, "600 K": 1.26}}, "minimum_thermal_conductivity": {"method": "Cahill and Pohl's formula, for comparison, with the speeds of sound from Voigt's averages of VASP's r²SCAN+rVV10 elastic constants. For those a learned potential proposed how the ions follow a strain.", "known_error": "For about 75 oxides and nitrides, the value at 300 K was a median 1.0 times the measured one, and 0.7 to 1.6 for eight in ten. Such cells' Young's moduli average about a fifth under the measured ones, so the speeds are probably a tenth low.", "longitudinal_and_transverse_speeds_km_per_s": [6.32, 3.36], "at_300_k_w_per_m_k": 1.1, "at_high_temperature_w_per_m_k": 1.4}, "thermodynamics": {"method": "Our harmonic sums over the same r²SCAN+rVV10 modes of our DFT code, at constant volume.", "known_error": "They weren't checked against measurements. They leave out anharmonicity, expansion, the glass transition and the configurational entropy.", "heat_capacity_j_per_g_k": {"100 K": 0.204, "150 K": 0.329, "200 K": 0.436, "250 K": 0.524, "300 K": 0.592, "400 K": 0.687, "500 K": 0.744, "600 K": 0.781}, "vibrational_entropy_at_300_k_j_per_k_and_mole_of_atoms": 15.6, "zero_point_energy_mev_per_atom": 85.0}, "vibrations": {"method": "Our sums over the same harmonic r²SCAN+rVV10 modes and Allen–Feldman diffusivities of our DFT code, with the cells pooled. A participation ratio is 1 where all atoms share a mode's energy equally.", "known_error": "They weren't checked against measurements. In four cells of various glasses, VASP's wavenumbers agreed within about 5 cm⁻¹ (root mean square). So small a cell describes the lowest band poorly, and overstates a localised mode's participation ratio.", "columns": ["per cent of the modes", "their mean diffusivity in mm²/s", "per cent of the conductivity at 300 K", "their mean participation ratio at Γ", "per cent of the infrared intensity at Γ, by the Born charges of every cell"], "by_wavenumber_per_cm": {"0 to 100": [5.8, 0.712, 13.2, 0.13, 0.9], "100 to 200": [12.9, 0.519, 20.7, 0.37, 3.8], "200 to 300": [14.7, 0.512, 21.6, 0.48, 5.6], "300 to 400": [13.9, 0.487, 17.6, 0.47, 10.0], "400 to 500": [11.8, 0.429, 11.4, 0.44, 10.5], "500 to 600": [10.2, 0.34, 6.5, 0.37, 13.7], "600 to 700": [9.7, 0.294, 4.4, 0.33, 17.3], "700 to 800": [8.5, 0.233, 2.4, 0.24, 18.0], "800 to 900": [7.8, 0.219, 1.6, 0.17, 11.7], "900 to 1000": [3.8, 0.185, 0.5, 0.1, 5.9], "1000 to 1100": [0.9, 0.057, 0.0, 0.03, 1.9], "1100 to 1200": [0.1, 0.036, 0.0, 0.02, 0.4], "1200 to 1300": [0.1, 0.027, 0.0, 0.02, 0.2]}}, "dielectric_response": {"method": "Perturbation theory in r²SCAN+rVV10 by our DFT code, on a shifted 2×2×2 mesh, with the ions' part from the harmonic modes at Γ. One soft mode can dominate that part in a cell, so these are medians over every cell.", "known_error": "These weren't themselves checked against measurements. In 356 oxide cells both constants were a median 2% above those of a method in VASP, whose static constant erred by about 25% against measured oxides. That one was 1.6 to 1.8 times too high for five of nine films with much La or Zr, and only 0.4 to 0.6 of the four highest measured constants, those of Nb₂O₅, SrTa₂O₆, LaLuO₃ and a bismuth borate.", "electronic_dielectric_constant": 3.02, "static_dielectric_constant": 10.6, "mean_born_charges_e": {"Al": 2.72, "La": 3.91, "O": -1.93, "Si": 3.16}}, "run_times": ["r²SCAN+rVV10 relaxation, perturbation theory with a field and Allen–Feldman sums in our DFT code, 6 runs (101 atoms): 372 to 507 s each on 16 vCPUs (AMD EPYC)."]}